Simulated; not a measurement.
{"formula": "RuBrF4", "space_group": "P1", "property": "magnetic ground state among collinear orders", "method": {"name": "r²SCAN+rVV10", "program": "dft", "known_error": "On insulators without a U in our tests, it told rightly whether a magnet has a net moment or is an antiferromagnet in 124 of 135, missed measured ordered moments by 0.4 μB on average, and gave an order to 9 of 22 that really have none. Its competing phases and elements may have used any of our builds. Put on one zero, their energies agreed within 0.13 meV per atom in nine of ten, but about one magnetic run in fifty ended in another state."}, "notes": ["The moments are spins alone, and a site's is that within a sphere whose radius is about 0.4 of its atom's shortest bond. That holds only a third to three quarters of a 4d or 5d ion's spin.", "A label such as Ru1 counts that element's sites, in the structure's order.", "Without a U, the gap in r²SCAN+rVV10 of a compound with moments on an open d shell can be several times too narrow."], "caution": "Some of these results are doubtful; see the notes after them.", "values": {"magnetic_order": "ferrimagnetic", "kind_of_order_is_decided_in_this_method": false, "net_moment_μB_per_formula_unit": 0.0, "site_moments_μB": {"Ru1": 1.04, "Ru2": -1.05, "F1": 0.2, "F4": -0.21, "F5": -0.2, "F8": 0.21}, "list_of_orders": [{"order": "the ground state's order (spins opposed in all of the Ru1–Ru2 pairs at 3.61 Å, none of the Ru1–Ru1 pairs at 5.26 Å and none at 8.58 Å)", "energy_meV_per_magnetic_atom": -3.0}, {"order": "spins opposed in all of the Ru1–Ru2 pairs at 3.61 Å, none of the Ru1–Ru1 pairs at 5.26 Å and all at 8.58 Å", "energy_meV_per_magnetic_atom": -2.9}, {"order": "spins opposed in half of the Ru1–Ru2 pairs at 3.61 Å, none of the Ru1–Ru1 pairs at 5.26 Å and none at 8.58 Å", "energy_meV_per_magnetic_atom": -2.7}, {"order": "parallel spins", "energy_meV_per_magnetic_atom": 0}]}, "structure": {"cell": {"a": 4.939, "b": 5.274, "c": 9.385, "alpha": 115.11, "beta": 93.16, "gamma": 89.97}, "sites": [["Ru", "1a", 0, 0, 0], ["Ru", "1a", 0.5002, 0.4994, 0.9987], ["Br", "1a", 0.1947, 0.7558, 0.4571], ["Br", "1a", 0.6493, 0.7415, 0.5401], ["F", "1a", 0.1207, 0.7952, 0.8028], ["F", "1a", 0.1712, 0.7247, 0.0684], ["F", "1a", 0.3441, 0.2248, 0.068], ["F", "1a", 0.3386, 0.2976, 0.8017], ["F", "1a", 0.6645, 0.7047, 0.1949], ["F", "1a", 0.6565, 0.7744, 0.93], ["F", "1a", 0.83, 0.2748, 0.9307], ["F", "1a", 0.8785, 0.2009, 0.1969]], "relaxed_in": "r²SCAN+rVV10", "starting_structure": "a calculated one from the Alexandria database"}, "ground_state": {"method": "r²SCAN+rVV10", "program": "dft", "energy_above_hull_meV_per_atom": 40}, "notes_on_the_results": {"notes": ["By their coarse meshes of k-points, the list's energies can be several meV off.", "The magnetic order is undecided, since the lowest states are too close to rank with confidence. One of them has a net moment of 2.0 μB per formula unit, and the values are for another. Its opposed Ru moments are equal, as in an antiferromagnet, and it counts as ferrimagnetic only because no symmetry relates their sites. Spins are opposed in all of the Ru1–Ru2 pairs at 3.61 Å and in none of the Ru1–Ru1 pairs at 4.94 Å.", "This is the lowest state found from 22 collinear starts. The list's distances and energies, per Ru, are from rougher runs with fewer k-points, on the structure relaxed from parallel spins. With the two compared states relaxed and with the full k-points, this state lies 3.9 meV per Ru below parallel spins. The list leaves out further states, from −2.7 up.", "The ground state leaves out spin–orbit coupling, which is strong on Ru, and can change or remove the moments, and with them the order and any gap."]}}